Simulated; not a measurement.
{"formula": "Sr3CoN3", "space_group": "P6_3/m", "property": "refractive index and optical absorption", "method": {"name": "r²SCAN by independent particles, moved to HSE06's gap, without excitons, local fields, phonons or spin–orbit coupling", "program": "dft", "known_error": "We have no test on magnets, and in our tests on 54 other crystals with direct gaps over 1.2 eV, it missed the refractive index measured below the gap by 3% on average."}, "notes": ["HSE06 can open a false gap in a magnetic chalcogenide, pnictide or intermetallic compound of V, Cr, Fe, Co or Ni that is really a metal, or make a real gap far too wide: in one of our tests three times the measured one.", "The onsets share the error of HSE06's gap. In our tests on 44 magnetic insulators of 3d metals, HSE06 missed the measured gap, mostly an edge of absorption, by 0.7 eV on average, and was usually too wide.", "The remaining notes are on the crystal's structure and ground state.", "r²SCAN can choose the wrong magnetic order, or give one to a crystal that really has none."], "caution": "Some of these results are doubtful; see the notes after them.", "values": {"refractive_index_at_long_wavelengths": 2.75, "electronic_permittivity": 7.57, "refractive_index_at_589_nm": 2.83, "refractive_index_at_589_nm_by_polarisation": {"across c": 3.02, "along c": 2.51}, "birefringence_at_long_wavelengths": 0.866, "birefringence_at_589_nm": 1.351, "abbe_number": null, "onset_of_direct_absorption_at_1_per_μm_eV": 1.19, "onset_above_band_gap_eV": 0.05, "onset_of_direct_absorption_at_10_per_μm_eV": 1.71, "direct_absorption_at_589_nm_per_μm": 24, "efficiency_of_an_ideal_solar_cell_0.5_μm_thick_by_direct_absorption_percent": 32.0}, "structure": {"cell": {"a": 7.611, "c": 5.277}, "sites": [["Sr", "6h", 0.3649, 0.0777, 0.25], ["Co", "2c", "1/3", "2/3", 0.25], ["N", "6h", 0.1097, 0.6941, 0.25]], "relaxed_in": "r²SCAN", "starting_structure": "a calculated one from the Materials Project"}, "ground_state": {"method": "r²SCAN", "program": "dft", "energy_above_hull_meV_per_atom": 0, "magnetic_order": "antiferromagnetic", "kind_of_order_is_decided_in_this_method": false}, "notes_on_the_results": {"notes": ["Every transition is moved up by 0.87 eV, which makes the least direct gap 1.14 eV, as in HSE06. That is also its band gap.", "The transition across r²SCAN's least direct gap is forbidden or nearly so: its Kane energy 2|p|²/m is under 0.01 eV. The first transition at that point whose mean Kane energy is 1 eV or more lies 2.56 eV higher.", "Some polarisation reaches 1 per μm at 1.17 eV, and at 1.68 eV all of them do, a spread of 0.51 eV. By axis, it is first reached at 1.18 eV across c and 1.68 eV along c.", "Up to 8 eV, the mean ε₂, smoothed, has peaks of 6.6 at 2.1 eV, 4.4 at 3.1 eV, 8.1 at 4.3 eV and 4.7 at 5.6 eV.", "Light of 589 nm lies above the direct gap, so the index there is the real part of a complex one, which we haven't tested and which can change fast with the wavelength. The mean index doesn't rise from 656 nm to 486, where it is 3.18 and 2.02, so it has no Abbe number.", "Sunlight (AM1.5G) offers 42.9 mA/cm² above the band gap of 1.14 eV, of which a film 500 nm thick on a mirror, with no reflection at its front, absorbs 41.0. With only the radiative loss of a perfect absorber with that gap, a film's efficiency would be 32.0%. That is as uncertain as the absorption near the edge.", "The shift exceeds the gap that it corrects, so the strength of the absorption near the edge is uncertain. Where that absorption is strong, the index is uncertain too, even at long wavelengths. In a magnet one shift for all transitions is crude, and those within an ion's own shell, which colour many such crystals, are missing. Its magnetic order, with its orbitals, has less symmetry than the given structure, and so adds to any difference between polarisations. Domains, or warmth, would average that part out.", "The order of its spins splits polarisations that the given structure makes alike, so the spread of the onsets is unsure, and the birefringence may owe something to that order.", "The remaining notes are on the crystal's structure and ground state.", "The magnetic order is undecided, since the states that were compared may fill their orbitals differently.", "Calculated moments can open a gap as narrow as this crystal's in one that is really a metal, as r²SCAN's do in TaSe₂, though a real gap may also be wider."]}, "run_times": {"this_property": ["HSE06 single point with band energies (28 atoms, 18 k-points, bands at 6 k-points, spin-polarised): 95 s on 16 vCPUs (AMD EPYC).", "r²SCAN single point with independent-particle optics, 2 runs (28 atoms, 80 k-points, spin-polarised): 54 s (1 k-point for the optics, 114 empty bands) and 79 min (183 empty bands) on 16 vCPUs (AMD EPYC).", "Together these used 22 vCPU-hours."]}}